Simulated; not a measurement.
{"formula": "BeZnGe2As4", "space_group": "I-42m", "property": "point defect", "of": {"defect": "Zn vacancy"}, "method": {"name": "HSE06 supercell at one k-point, with the atoms held where r²SCAN left them after a search in PBEsol, and corrected for its size", "program": "VASP 6.6.1, with our DFT code for the band gap and the permittivities, and pydefect 0.10.1 for the correction", "known_error": "This sort of defect wasn't checked systematically, but donors' levels deeper than 0.1 eV were 0.3 eV from measured ones on average, and anion vacancies' 0.5 eV; those tests had no host whose gap r²SCAN closes."}, "notes": ["Charges from +2 to −2 were calculated, in a supercell of 48 atoms whose images lie 10.3 Å apart. There, at one mean-value k-point, away from Γ, VASP relaxed 17 defect structures with PBEsol, and then, with r²SCAN, the best at each charge that the defect held. A relaxation stops, often at its first step in the second functional, once it is predicted to gain under 4 meV more in the first or 8 meV in the second, and that gain is counted. One that runs out of steps may have up to 50 meV left. The size correction (after Kumagai and Oba) uses a static permittivity of 12.9 to 13.2 by axis, from our DFT code's perturbation theory with r²SCAN. That functional gives this crystal a direct gap of only 0.35 eV, so the permittivity is a rough one, from a coarse k-mesh that avoids the points of high symmetry.", "At a charge of 0 or above, the vacancy's holes can bond the anions around it in many ways. So further starting structures brought those anions together, or moved one towards the empty site. The most promising new structures, if any, were also relaxed in r²SCAN, and count where it finds them clearly lower. A still lower one isn't ruled out."], "caution": "Some of these results are doubtful; see the notes after them.", "structure": {"cell": {"a": 5.536, "c": 10.987}, "sites": [["Be", "2a", 0, 0, 0], ["Zn", "2b", 0, 0, 0.5], ["Ge", "4d", 0, 0.5, 0.25], ["As", "8i", 0.2367, 0.2367, 0.1157]], "relaxed_in": "r²SCAN", "starting_structure": "a calculated one from the Alexandria database"}, "values": {"host_band_gap_eV": 0.46}, "ground_state": {"method": "r²SCAN", "program": "our DFT code", "energy_above_hull_meV_per_atom": 15, "magnetic_order": "none"}, "notes_on_the_results": {"notes": ["VASP then ran HSE06 on four of the defect's structures and on the perfect cell, with the atoms held. Those are the states that were stable in r²SCAN or might become so, and the hybrid hasn't tested any other charge. The valence-band top is the perfect cell's highest level, moved by r²SCAN's step from its k-point to the true top, and the gap of 0.5 eV is HSE06's by our DFT code.", "A carrier is widely spread in the hybrid. In so small a cell its exchange with itself and the size correction then make its level too deep, so that isn't settled.", "A charge of +1 isn't counted, since its last carriers are probably the band's own, which only so small a cell holds near the defect.", "As the Fermi level rises through the gap, the defect's charge seems to go from +1 to 0, then −1. (+1/0) isn't settled, and came out 0.11 eV above the valence-band top and 0.36 eV below the conduction-band bottom. (0/−1) isn't settled, and came out 0.11 eV above the valence-band top and 0.35 eV below the conduction-band bottom.", "Counting from the valence-band top, the study from r²SCAN's energies, in the same gap, has (0/−1) at 0.11 eV; (−1/−2) at 0.40 eV.", "At a charge of −1, with one unpaired electron and 41% of the atoms' spin on two As, its 4 nearest As (at first 2.42 Å away) move about 0.25 Å inwards. At a charge of 0, one As atom nearby moves 2.0 Å, into the empty site, and then has 3 As at 2.52 to 2.55 Å. At a charge of +1, with one unpaired electron and 40% of the atoms' spin on two Ge, one As atom nearby moves 2.2 Å, into the empty site, and then has 3 As at 2.50 Å.", "At a charge of +1 and −1 a carrier has a wide orbital, which in so small a cell gains up to 0.13 eV too much by exchange with itself, so it may be bound that much less.", "At a charge of 0 and +1 it has in effect become As on Zn's site beside a vacancy of As. No barrier to that change was calculated, so a plain vacancy may persist, with other levels. Only the nearest neighbours are listed, so longer bonds may be left out.", "The remaining notes are on the crystal's structure and ground state.", "In r²SCAN, a gap as narrow as this crystal's is often half the real one, or less."]}, "run_times": {"this_property": ["Our DFT code, r²SCAN single point, 2 runs (8 atoms): 6 s (75 k-points) and 9 s (245 k-points) on 4 vCPUs (AMD EPYC).", "Our DFT code, r²SCAN single point with band energies, 4 runs (8 atoms, 147 k-points): from 8 s (bands at 7 k-points) to 17 s (bands at 90 k-points) on 4 vCPUs (AMD EPYC), summing to 41 s.", "Our DFT code, HSE06 single point with band energies, 2 runs (8 atoms, 5×5×5 k-mesh, bands at 3 k-points): 78 to 80 s each on 16 vCPUs (AMD EPYC).", "Our DFT code, r²SCAN DFPT permittivity and Born charges with their ground state (8 atoms, 75 k-points): 11 min on 4 vCPUs (AMD EPYC).", "Our DFT code, r²SCAN DFPT Γ-point phonons with their ground state (8 atoms, 75 k-points): 7.8 min on 16 vCPUs (AMD EPYC).", "pydefect, finite-size charge corrections, 17 runs: 2 to 4 s each on 4 vCPUs, summing to 42 s.", "Its runs, timed or not, include those on the perfect crystal, and the semilocal search for the defect's structures."]}}